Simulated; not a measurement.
{"material": "amorphous Sn₇₁Hf₂₉ oxide", "family": "amorphous oxide semiconductors", "design": {"base": "Sn", "second": "Hf", "second_percent": 29, "third": null, "third_percent": 0, "fourth": null, "fourth_percent": 0}, "nominal_atomic_percent": {"Hf": 9.67, "O": 66.67, "Sn": 23.67}, "method": "One cell of this glass, which learned potentials quenched from the melt and DFT then relaxed. One cell's values scatter about the glass's. Springs kept the hot anions from pairing. So fast a quench leaves more disorder than a real glass has, and the composition may really crystallise or unmix. VASP then calculated the cells in r²SCAN+rVV10 at one k-point, without spin. A cell counts as relaxed if no force is over 0.15 eV/Å. A learned potential proposes how the ions follow a strain or a field, and directions in which it slides are pinned. That can leave one cell's modulus a fifth too high. The moduli are Voigt's averages, an upper bound. Neighbours are counted within 1.32 times the cation's usual distance to its three nearest anions, and their means are over the cations. The mean bond length averages each kind of bond's median. The formation energy is from the elements' crystals and molecules, whose runs had their own cutoff and k-meshes, with no correction. The electrons' responses are plain r²SCAN's. ε∞ is from our DFT code, by perturbation theory on a 3×3×3 mesh, with the cells as VASP had relaxed them. The ions' part of κ is VASP's, with Born charges from a finite field at one k-point. The spectrum is VASP's, of independent electrons on a 3×3×3 mesh, with the empty bands raised by HSE06's shift. Tauc's line is fitted where α is 30,000 to 200,000 per cm, and no gap is given where it ends well below the cells' lowest transitions. The index is at 633 nm, from our DFT code's ε∞, with that spectrum's dispersion.", "check_against_measurements": {"summary": "Against measurements on dense films and bulk glasses of oxides and oxynitrides, this method's mean error, and its root-mean-square error in a change, were: density 1% low and 5% (45 cases); Young's modulus 18% low and 21% (29 cases); index 1% high and 3% (34 cases); dielectric constant κ 3% low and 37% (76 cases); Tauc gap 13% low and 23% (31 cases, and 1 with no value). Over amorphous materials of all sorts, they were 1% high and 2% for 50 bond lengths, and 1% high and 13% for 53 coordination numbers. No formation energy or thermal conductivity was compared. Those cases had ε∞ from VASP's finite field at one k-point, so the index and κ with our DFT code's ε∞ haven't been compared with measurements.", "properties": {"density": {"bar": "met", "least_change_taken_as_resolved": "12%"}, "Young's modulus": {"bar": "missed, with an error in a change of 21% (23% among films), against a bar of 11% and 64% for predicting no change", "least_change_taken_as_resolved": "26%"}, "refractive index": {"bar": "missed, with an error in a change of 4.1% among films, against a bar of 3.5% and 19% for predicting no change", "least_change_taken_as_resolved": "7%"}, "dielectric constant κ": {"bar": "missed, with an error in a change of 37% (45% among films), against a bar of 15% and 90% for predicting no change", "least_change_taken_as_resolved": "57%"}, "mean bond length": {"bar": "missed, with an error in a change of 2.7% among films, against a bar of 2% and 22% for predicting no change", "least_change_taken_as_resolved": "4%"}, "mean coordination number": {"bar": "missed, with an error in a change of 13% (15% among films), against a bar of 10% and 69% for predicting no change", "least_change_taken_as_resolved": "17%"}}}, "atoms_in_the_cell": {"Hf": 10, "O": 68, "Sn": 24}, "density_g_per_cm3": 7.469, "mean_coordination": 6.147, "mean_bond_length_angstrom": 2.086, "formation_energy_ev_per_atom": -2.304, "static_dielectric_constant": 17.55, "refractive_index": 2.132, "electronic_dielectric_constant": 4.366, "hse06_gap_between_levels_at_gamma_ev": 2.894, "failures": ["It gave no elastic constants. They came out unstable, which this method's noise can cause."], "structure_from_the_learned_potential": {"cubic_cell_side_angstrom": 10.86, "positions_angstrom": {"Hf": [[4.912, 3.665, 4.805], [4.39, 2.388, 7.647], [1.547, 3.164, 5.108], [6.454, 10.634, 8.651], [6.125, 7.78, 0.702], [5.042, 10.715, 0.888], [1.321, 5.812, 3.051], [4.75, 7.34, 8.172], [3.128, 2.191, 10.704], [5.346, 10.692, 4.976]], "O": [[1.691, 1.471, 4.149], [1.609, 3.713, 9.603], [3.791, 7.021, 6.568], [6.095, 5.549, 4.877], [5.69, 3.825, 2.838], [5.174, 7.069, 2.828], [3.108, 4.53, 3.768], [6.564, 6.659, 7.323], [5.136, 9.26, 7.896], [2.891, 0.343, 0.727], [9.715, 5.886, 8.478], [7.325, 8.44, 2.165], [8.739, 2.909, 2.222], [9.818, 2.209, 4.733], [9.106, 2.502, 7.392], [7.013, 3.209, 10.729], [7.308, 3.205, 5.065], [7.016, 0.569, 1.517], [7.768, 9.11, 8.169], [4.486, 3.276, 9.461], [6.452, 6.872, 9.707], [9.589, 10.296, 1.037], [4.736, 0.384, 9.705], [3.704, 9.428, 4.886], [8.908, 7.436, 6.477], [6.943, 0.016, 6.517], [4.926, 10.263, 2.923], [1.211, 7.191, 7.196], [0.7, 4.914, 1.129], [3.148, 8.529, 9.247], [0.686, 4.359, 6.697], [3.322, 3.995, 0.834], [6.426, 9.548, 10.584], [10.439, 10.647, 3.215], [10.839, 7.179, 2.09], [7.461, 0.351, 4.162], [3.991, 5.882, 9.482], [0.826, 9.36, 5.172], [5.747, 5.649, 0.821], [8.81, 7.837, 10.538], [9.967, 2.677, 9.775], [4.852, 1.892, 1.042], [3.28, 3.177, 6.063], [6.529, 8.666, 5.039], [9.511, 10.777, 6.154], [2.674, 1.503, 8.757], [8.348, 5.747, 3.186], [0.985, 6.847, 10.158], [0.196, 6.676, 4.632], [8.932, 8.72, 4.051], [0.643, 9.988, 10.274], [0.282, 4.202, 3.724], [1.683, 9.314, 2.417], [2.458, 7.342, 3.954], [1.9, 9.735, 7.342], [7.328, 4.454, 8.551], [5.08, 1.739, 4.592], [0.919, 1.776, 6.616], [10.148, 8.763, 8.458], [5.418, 3.923, 6.781], [9.058, 4.888, 0.316], [6.39, 1.816, 8.159], [4.354, 0.541, 6.833], [8.252, 0.516, 9.463], [0.86, 1.953, 0.991], [4.356, 8.694, 0.986], [9.02, 4.916, 5.842], [2.786, 6.379, 1.562]], "Sn": [[2.328, 5.38, 10.582], [10.144, 6.477, 0.342], [8.204, 7.184, 8.538], [7.126, 4.911, 6.514], [8.316, 10.247, 2.636], [9.043, 4.022, 3.992], [10.489, 6.132, 6.568], [0.925, 10.807, 1.296], [5.796, 4.763, 9.897], [8.209, 9.226, 6.054], [6.691, 2.522, 1.704], [3.629, 8.647, 2.914], [4.338, 5.214, 2.181], [0.322, 2.964, 8.126], [7.016, 7.092, 3.848], [1.182, 8.43, 8.849], [8.032, 2.569, 9.082], [3.409, 10.43, 8.387], [9.417, 9.828, 9.963], [0.276, 0.468, 5.087], [10.271, 3.343, 0.817], [8.219, 1.515, 5.778], [2.402, 8.241, 5.872], [0.032, 8.53, 3.574]]}}, "structure_relaxed_by_dft": {"cubic_cell_side_angstrom": 10.835, "positions_angstrom": {"Hf": [[4.891, 3.651, 4.791], [4.398, 2.407, 7.642], [1.533, 3.13, 5.085], [6.403, 10.639, 8.609], [6.122, 7.771, 0.681], [5.006, 10.703, 0.887], [1.322, 5.781, 3.041], [4.746, 7.335, 8.15], [3.107, 2.228, 10.722], [5.316, 10.657, 4.982]], "O": [[1.701, 1.441, 4.11], [1.657, 3.743, 9.65], [3.779, 6.969, 6.555], [6.077, 5.552, 4.845], [5.685, 3.826, 2.833], [5.181, 7.071, 2.801], [3.096, 4.509, 3.755], [6.55, 6.664, 7.279], [5.088, 9.263, 7.867], [2.878, 0.349, 0.736], [9.723, 5.898, 8.525], [7.306, 8.445, 2.152], [8.725, 2.889, 2.205], [9.814, 2.188, 4.707], [9.108, 2.448, 7.36], [7.004, 3.194, 10.683], [7.291, 3.202, 5.048], [6.99, 0.569, 1.503], [7.721, 9.102, 8.147], [4.462, 3.291, 9.448], [6.426, 6.871, 9.662], [9.556, 10.282, 1.029], [4.654, 0.474, 9.654], [3.687, 9.395, 4.881], [8.916, 7.402, 6.476], [6.909, 0.024, 6.498], [4.9, 10.241, 2.914], [1.205, 7.161, 7.202], [0.712, 4.904, 1.13], [3.129, 8.522, 9.225], [0.706, 4.266, 6.738], [3.333, 4.019, 0.859], [6.365, 9.556, 10.526], [10.411, 10.607, 3.2], [10.794, 7.14, 2.074], [7.439, 0.361, 4.149], [3.993, 5.891, 9.468], [0.825, 9.303, 5.149], [5.759, 5.643, 0.814], [8.746, 7.827, 10.537], [10.011, 2.64, 9.746], [4.835, 1.905, 1.059], [3.268, 3.162, 6.051], [6.505, 8.65, 5.043], [9.491, 10.725, 6.128], [2.523, 1.559, 8.75], [8.349, 5.736, 3.186], [0.987, 6.869, 10.15], [0.218, 6.629, 4.637], [8.895, 8.684, 4.054], [0.629, 10.01, 10.229], [0.284, 4.173, 3.707], [1.668, 9.265, 2.398], [2.466, 7.304, 3.942], [1.858, 9.713, 7.313], [7.337, 4.466, 8.516], [5.071, 1.729, 4.588], [0.945, 1.694, 6.568], [10.092, 8.741, 8.454], [5.401, 3.929, 6.768], [9.036, 4.853, 0.31], [6.378, 1.844, 8.139], [4.309, 0.558, 6.832], [8.215, 0.531, 9.436], [0.884, 1.948, 0.995], [4.345, 8.681, 0.966], [9.017, 4.885, 5.843], [2.793, 6.402, 1.569]], "Sn": [[2.347, 5.424, 10.582], [10.108, 6.456, 0.303], [8.19, 7.173, 8.51], [7.111, 4.913, 6.479], [8.292, 10.234, 2.631], [9.031, 4.003, 3.983], [10.49, 6.061, 6.593], [0.929, 10.776, 1.299], [5.806, 4.754, 9.865], [8.189, 9.193, 6.054], [6.682, 2.525, 1.693], [3.607, 8.617, 2.89], [4.349, 5.222, 2.188], [0.538, 2.818, 8.18], [7.013, 7.089, 3.833], [1.159, 8.431, 8.831], [8.065, 2.586, 9.036], [3.352, 10.428, 8.362], [9.361, 9.816, 9.945], [0.287, 0.43, 5.061], [10.27, 3.334, 0.819], [8.211, 1.51, 5.77], [2.393, 8.183, 5.853], [0.01, 8.472, 3.564]]}}, "run_times": ["r²SCAN response to a field in our DFT code, 4 runs (99 to 102 atoms): 32 to 34 s each on one H100."]}